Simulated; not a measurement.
{"formula": "Y2Mo4O15", "space_group": "P2_1/c", "property": "an insulator's quasiparticle gap, as photoemission measures it", "method": {"name": "G₀W₀, starting from the crystal as relaxed in r²SCAN", "program": "dft", "settings": {"start": "HSE06"}, "as_run": ["G₀W₀ from HSE06, by the DFT code, on the structure that r²SCAN relaxed in the DFT code, with the screening's full dependence on frequency and without spin–orbit coupling or phonons."], "by_quantity": ["band gap, least direct gap: G₀W₀ from HSE06"], "in_general": "One step of many-body perturbation theory corrects a starting functional's band edges for screened exchange and correlation. Excitons, phonons and spin–orbit coupling, which usually lower absorption edges, are left out. Started from r²SCAN it averaged 0.1 eV above 24 simple solids' measured gaps, and started from HSE06 0.3, scattering by 0.2. From r²SCAN, shallow filled d levels left gaps too narrow, by 1.4 eV in CuCl and 0.5 in ZnO, probably partly because our basis is incomplete. The DFT code calculates the quasiparticle levels. Our own scripts extrapolate them in plane waves and k-points, interpolate the corrections onto the crystal's denser bands, and for heavy atoms may estimate spin–orbit coupling from its effect in r²SCAN."}, "notes": ["G₀W₀ from HSE06, by the DFT code, on the structure that r²SCAN relaxed in the DFT code, with the screening's full dependence on frequency and without spin–orbit coupling or phonons."], "caution": "Some of these results are doubtful; see the notes after them.", "structure": {"cell": {"a": 6.818, "b": 9.605, "c": 10.587, "beta": 105.27}, "sites": [["Y", "4e", 0.2892, 0.0231, 0.7246], ["Mo", "4e", 0.1196, 0.0962, 0.1551], ["Mo", "4e", 0.4195, 0.7435, 0.9893], ["O", "2a", 0, 0, 0], ["O", "4e", 0.0523, 0.0292, 0.2914], ["O", "4e", 0.1108, 0.2227, 0.6461], ["O", "4e", 0.2557, 0.6352, 0.3843], ["O", "4e", 0.2814, 0.6529, 0.0821], ["O", "4e", 0.3767, 0.0567, 0.1812], ["O", "4e", 0.3802, 0.168, 0.9006], ["O", "4e", 0.4791, 0.1266, 0.6039]], "relaxed_in": "r²SCAN", "starting_structure": "a measured one from the Crystallography Open Database"}, "values": {"band_gap_by_G₀W₀_from_HSE06_in_eV": 6.13, "least_direct_gap_by_G₀W₀_from_HSE06_in_eV": 6.18, "excess_of_the_least_direct_gap_over_the_band_gap_by_G₀W₀_from_HSE06_in_eV": 0.05}, "notes_on_the_results": {"notes": ["Band gap by G₀W₀: 6.13 eV, indirect, from the zone-boundary point k = (0.5, 0, 0) to Γ. The least direct gap is 6.18 eV, at the zone-boundary point k = (0.5, 0, 0). Other k-points, in another valley or along a flat band, lie so near an edge in energy that whether the gap is direct is too close to tell. Taken at face value, the valence band is 0.01 eV lower at the zone-boundary point k = (0.5, 0, −0.5) than at the zone-boundary point k = (0.5, 0, 0), and the conduction band is 0.05 eV higher at the zone-boundary point k = (0.5, 0, 0) than at Γ. Here k is in the reciprocal axes of the conventional cell.", "In HSE06, G₀W₀'s two edge states lie 4.80 eV apart. With bare exact exchange in place of HSE06's exchange and correlation they would lie 13.7 eV apart, so screening takes back 7.6 eV. The quasiparticles' weights Z are 0.78 at the top and 0.81 at the bottom.", "Convergence: 12 k-points, with the screening and the empty bands cut off at 100 eV, give an unconverged 6.03 eV. Extrapolating the mesh, from 4 and 12 points, changes that by −0.01 eV. Extrapolating the basis, by runs with harder PAW files and cutoffs of up to 260 eV on a coarser mesh, from r²SCAN, and by a remainder that is fitted to higher cutoffs in small cells, changes it by +0.11 eV. An edge lies between the mesh's points, where the correction is interpolated. The numerical error is about ±0.06 eV, mostly from the basis.", "Spin–orbit coupling changes r²SCAN's gap by under 0.02 eV."], "on_the_method": {"caveats": ["An edge lies between the mesh's points, where the correction is interpolated. The numerical error is about ±0.06 eV, mostly from the basis."], "uncertainty_of_the_calculation": {"band gap": "0.06 eV"}}}, "run_times": {"this_calculation": ["G₀W₀@HSE06 quasiparticle energies with their ground state (42 atoms, 4 k-points, 1,687 bands, 100 eV screening cutoff): 63 s on 16 vCPUs (AMD EPYC).", "G₀W₀@HSE06 quasiparticle energies with their ground state (42 atoms, 12 k-points, 1,687 bands, 100 eV screening cutoff): 4.9 min on 60 vCPUs (Intel Xeon).", "G₀W₀@r²SCAN quasiparticle energies with their ground state (42 atoms, 2 k-points, 1,687 bands, 100 eV screening cutoff): 5.1 min on 4 vCPUs (Intel Xeon).", "G₀W₀@r²SCAN quasiparticle energies with their ground state (42 atoms, 2 k-points, 1,802 bands, 105 eV screening cutoff): 61 s on 16 vCPUs (AMD EPYC).", "G₀W₀@r²SCAN quasiparticle energies with their ground state, 2 runs (42 atoms, 2 k-points): 2.8 min (3,387 bands, 165 eV screening cutoff) and 12 min (6,536 bands, 260 eV screening cutoff) on 60 vCPUs (Intel Xeon).", "r²SCAN single point with band energies (42 atoms, 20 k-points, bands at 5 k-points): 13 s on 16 vCPUs (AMD EPYC).", "r²SCAN+SOC single point with band energies (42 atoms, 20 k-points, with a search for the band edges over many further k-points): 65 s on 16 vCPUs (AMD EPYC).", "Together these used 21 vCPU-hours."]}}